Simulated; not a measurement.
{"material": "amorphous SiO₂/largely crystalline HfO₂ with an oxide layer of 50% In and 50% Na", "family": "dipole layers between amorphous silica and largely crystalline hafnia", "design": {"dopant": "Na", "codopant": "In", "share": 50}, "added_cations_1e14_per_cm2": {"In": 3.63, "Na": 3.63}, "method": "Learned potentials made this structure. NEP89 quenched the two films, and PET-MAD relaxed them, and then, with every mass set to 25 u, melted the middle of the stack at 5000 K, held it at 3200 K for 4.5 ps, cooled it to 1400 K in 9 ps and then to 100 K, and relaxed it. r²SCAN at 500 eV (PAW, Γ point, dipole correction) then relaxed it for up to 12 steps, towards 0.12 eV/Å. Atoms tagged 0 stayed where the potentials put them, and those tagged 2 moved as one body. The undoped stacks' and crystalline oxides' values were calculated beforehand in the DFT code, with the same PAW files. A threshold shift is the vacuum step of a blank, which is the same stack with a layer of HfO₂, less this stack's.", "check_against_measurements": "This method missed its check: for six elements, differences between mean shifts were 0.32 V off, where 0.25 was allowed and predicting no change gives 0.44. That supports a large change's direction, and not its size. The other quantities are unchecked. No measured shift was compared for In. No measured shift was compared for Na.", "limits": "There is no silicon channel, gate metal or fixed charge, and the layer was put at the interface by hand. The potentials have no explicit long-range electrostatics. PET-MAD's energies favour large dipoles more than r²SCAN's do, so it probably exaggerates differences between layers. The slab's free faces can set its gap. The melt's height is fixed by an assumed volume for each oxide, which the added thickness mostly repeats.", "note": "This is one small glass. Its step scatters from glass to glass by 0.6 to 1.2 V, depending on the layer, so only the mean of many is a prediction. A state's shares are as the DFT code divides it among the atoms, and another division would give other shares.", "zero_of_the_shifts": "The blank only adds HfO₂ to HfO₂, which should shift nothing, yet its vacuum step lies 0.26 ± 0.05 V from that of the stack with no layer, for an unknown cause. So the zero of these shifts is unsure by about that much, and those from the blank were mostly more negative than the measured ones.", "threshold_shift_of_all_cells_V": {"mean": -0.918, "standard_error": 0.085, "cells": 128, "mean_from_the_stack_with_no_layer": -0.653}, "r2SCAN": {"vacuum_step_hafnia_less_silica_eV": -0.894, "slab_gap_eV": 3.212, "highest_filled_state_shares": {"O": 0.94, "Si": 0.0, "Hf": 0.06, "In": 0.0, "Na": 0.0}, "lowest_empty_state_shares": {"O": 0.53, "Si": 0.05, "Hf": 0.02, "In": 0.38, "Na": 0.02}, "threshold_shift_V": -0.883, "largest_force_left_eV_per_angstrom": 0.065, "dopants": {"In": {"effective_coordination_number": 4.8, "oxygen_bond_angstrom": 2.136, "share_of_its_oxygens_on_Si": 0.82, "share_of_its_oxygens_on_Hf": 0.29}, "Na": {"effective_coordination_number": 4.63, "oxygen_bond_angstrom": 2.462, "share_of_its_oxygens_on_Si": 0.8, "share_of_its_oxygens_on_Hf": 0.55}}, "Si_O_Si_bridges": 39, "oxygens_on_one_Si": 19, "O_O_bonds": 0}, "structure_from_the_learned_potentials": {"cell_angstrom": [10.5, 10.5, 29.0], "elements": "O O Si O Si Si Si O O O O Si O O O O O O O Si O Si O Si O Si Si O O Si O Si O O O O O Si O O Si O Si Si O O Si O O O O Si Si O O O Si O Si O O O O O O O O Si O Si Si O O O O O Hf O O Hf Hf Hf O O Hf O O O O O Hf O O Hf Hf Hf Hf O O O O O Hf O Hf O O O Hf O O O O O O O Hf Hf Hf Hf Hf O Hf Hf O O O O O O Hf O O Hf O O O Hf O O Hf O O O In In O O Na O O O In Na O Na O In O Na", "tags": "1010111001001001011010101001001001000011101110100000010011100111011000101121211111112112222112121211112112212112222211111121211111112111122111111111111111111111", "positions_angstrom": [[3.497, 1.225, 9.987], [4.858, 1.587, 7.655], [5.072, 6.97, 9.532], [4.294, 5.002, 6.734], [1.533, 4.395, 12.009], [1.186, 9.703, 13.758], [3.209, 9.148, 15.974], [9.667, 4.363, 6.138], [8.791, 8.791, 8.281], [10.338, 8.863, 14.232], [9.619, 6.216, 7.801], [8.195, 3.984, 6.759], [2.401, 5.706, 12.643], [8.882, 0.385, 5.187], [7.023, 5.058, 6.403], [8.939, 2.508, 10.384], [2.601, 3.229, 5.922], [7.688, 8.676, 12.043], [6.44, 3.276, 10.605], [2.325, 1.642, 6.023], [7.764, 4.941, 13.619], [7.65, 1.052, 6.033], [2.543, 9.139, 14.465], [9.894, 7.629, 8.538], [8.042, 7.35, 14.632], [5.708, 5.776, 6.99], [1.197, 8.036, 6.262], [9.531, 6.59, 12.466], [0.794, 8.129, 7.859], [0.125, 5.529, 6.708], [6.032, 8.185, 10.034], [8.999, 10.402, 8.287], [2.305, 1.253, 7.626], [4.301, 6.256, 10.782], [0.942, 1.291, 5.28], [7.701, 0.554, 7.585], [5.988, 5.991, 8.578], [3.509, 1.893, 8.533], [5.046, 9.662, 11.914], [9.936, 7.335, 10.157], [3.836, 5.133, 11.922], [0.524, 9.231, 5.409], [6.445, 9.251, 11.225], [9.827, 4.316, 15.857], [0.66, 3.347, 12.852], [8.339, 3.732, 8.356], [8.769, 6.115, 13.886], [3.242, 3.494, 8.542], [4.696, 9.592, 7.099], [5.389, 7.23, 6.329], [7.774, 2.646, 5.98], [4.857, 0.524, 6.398], [4.173, 8.086, 7.006], [8.362, 5.125, 10.536], [3.883, 7.493, 8.5], [3.593, 0.827, 5.414], [7.878, 3.653, 9.94], [3.603, 7.579, 16.148], [9.683, 5.89, 10.978], [1.544, 5.079, 7.368], [6.196, 0.616, 5.499], [1.068, 0.776, 14.028], [2.951, 3.838, 11.334], [0.524, 5.026, 10.877], [0.556, 6.672, 5.641], [9.286, 0.177, 9.836], [4.999, 4.877, 12.946], [10.387, 0.167, 5.767], [2.803, 8.039, 6.146], [2.924, 4.26, 7.137], [8.489, 1.125, 11.141], [10.269, 0.291, 7.377], [5.147, 2.694, 20.404], [8.671, 1.312, 20.901], [6.166, 4.526, 21.989], [9.941, 6.547, 18.974], [1.891, 6.272, 22.966], [5.017, 6.249, 20.578], [3.855, 0.488, 18.96], [1.374, 6.55, 19.485], [4.226, 6.7, 17.835], [10.009, 1.912, 19.333], [8.021, 1.985, 12.615], [8.612, 8.153, 21.005], [9.576, 1.023, 22.744], [5.434, 5.141, 17.435], [8.929, 2.046, 17.774], [6.164, 1.025, 21.997], [8.362, 2.773, 23.091], [3.221, 8.024, 22.928], [7.054, 6.278, 21.371], [3.632, 2.882, 16.861], [10.026, 5.584, 14.814], [1.891, 9.769, 22.97], [4.184, 8.023, 21.1], [7.055, 2.774, 21.372], [1.976, 3.578, 17.913], [8.36, 6.268, 23.087], [0.156, 3.924, 19.106], [7.174, 10.112, 16.534], [3.193, 7.798, 19.291], [5.485, 8.19, 17.94], [9.578, 4.524, 22.731], [2.054, 9.479, 17.072], [7.763, 1.628, 16.248], [3.217, 1.021, 22.917], [0.14, 2.765, 22.028], [0.828, 8.432, 19.626], [7.054, 9.775, 21.375], [8.622, 4.507, 21.011], [2.531, 6.058, 21.095], [8.36, 9.769, 23.097], [0.139, 6.271, 22.03], [0.138, 9.769, 22.039], [6.164, 8.025, 21.998], [0.851, 4.518, 23.804], [4.13, 4.445, 21.144], [4.11, 1.008, 21.067], [8.606, 9.074, 15.497], [5.282, 3.354, 18.3], [9.917, 1.87, 13.625], [7.145, 3.501, 19.282], [9.576, 8.024, 22.74], [9.323, 8.605, 19.062], [3.219, 4.525, 22.916], [1.474, 1.712, 18.679], [8.89, 0.522, 14.919], [2.646, 9.879, 21.051], [6.036, 1.622, 17.541], [4.822, 1.994, 13.248], [5.739, 10.101, 18.168], [5.176, 9.715, 20.511], [0.851, 1.024, 23.813], [8.667, 4.929, 18.906], [7.444, 6.375, 19.449], [8.694, 4.814, 16.9], [3.571, 4.234, 19.146], [1.89, 2.77, 22.964], [0.85, 8.018, 23.811], [7.465, 9.792, 19.338], [1.926, 10.124, 18.942], [4.391, 10.266, 16.096], [9.177, 3.004, 15.144], [2.773, 2.714, 21.182], [9.712, 8.804, 12.008], [4.568, 1.756, 15.347], [9.692, 0.451, 12.096], [6.971, 0.347, 10.792], [1.223, 0.597, 10.568], [10.302, 10.439, 19.055], [6.421, 2.777, 15.224], [0.794, 3.91, 16.353], [6.494, 3.412, 13.05], [1.008, 7.012, 16.012], [2.132, 5.838, 17.805], [3.346, 8.152, 12.391], [1.282, 9.247, 12.171], [4.991, 1.241, 11.375], [9.473, 8.449, 17.078], [6.624, 5.33, 15.6]]}, "structure_after_r2SCAN": {"cell_angstrom": [10.5, 10.5, 29.0], "elements": "O O Si O Si Si Si O O O O Si O O O O O O O Si O Si O Si O Si Si O O Si O Si O O O O O Si O O Si O Si Si O O Si O O O O Si Si O O O Si O Si O O O O O O O O Si O Si Si O O O O O Hf O O Hf Hf Hf O O Hf O O O O O Hf O O Hf Hf Hf Hf O O O O O Hf O Hf O O O Hf O O O O O O O Hf Hf Hf Hf Hf O Hf Hf O O O O O O Hf O O Hf O O O Hf O O Hf O O O In In O O Na O O O In Na O Na O In O Na", "tags": "1010111001001001011010101001001001000011101110100000010011100111011000101121211111112112222112121211112112212112222211111121211111112111122111111111111111111111", "positions_angstrom": [[3.555, 1.232, 9.992], [4.858, 1.587, 7.655], [5.132, 7.037, 9.513], [4.294, 5.002, 6.734], [1.793, 4.464, 11.996], [1.463, 9.74, 13.668], [3.551, 9.269, 15.893], [9.667, 4.363, 6.138], [8.791, 8.791, 8.281], [10.613, 8.928, 14.176], [9.619, 6.216, 7.801], [8.195, 3.984, 6.759], [2.645, 5.741, 12.696], [8.882, 0.385, 5.187], [7.023, 5.058, 6.403], [9.108, 2.52, 10.346], [2.601, 3.229, 5.922], [7.858, 8.68, 11.907], [6.638, 3.381, 10.675], [2.325, 1.642, 6.023], [8.057, 5.008, 13.556], [7.65, 1.052, 6.033], [2.816, 9.201, 14.408], [9.894, 7.629, 8.538], [8.33, 7.431, 14.587], [5.708, 5.776, 6.99], [1.197, 8.036, 6.262], [9.79, 6.662, 12.437], [0.794, 8.129, 7.859], [0.125, 5.529, 6.708], [6.097, 8.28, 9.942], [8.999, 10.402, 8.287], [2.305, 1.253, 7.626], [4.463, 6.356, 10.83], [0.942, 1.291, 5.28], [7.701, 0.554, 7.585], [5.988, 5.991, 8.578], [3.509, 1.893, 8.533], [5.199, 9.674, 11.912], [10.08, 7.373, 10.134], [4.081, 5.203, 11.966], [0.524, 9.231, 5.409], [6.585, 9.296, 11.168], [10.188, 4.41, 15.787], [0.9, 3.411, 12.791], [8.339, 3.732, 8.356], [9.052, 6.18, 13.861], [3.242, 3.494, 8.542], [4.696, 9.592, 7.099], [5.389, 7.23, 6.329], [7.774, 2.646, 5.98], [4.857, 0.524, 6.398], [4.173, 8.086, 7.006], [8.641, 5.138, 10.52], [3.883, 7.493, 8.5], [3.593, 0.827, 5.414], [8.058, 3.693, 9.964], [4.008, 7.72, 16.089], [9.935, 5.936, 10.969], [1.544, 5.079, 7.368], [6.196, 0.616, 5.499], [1.353, 0.823, 13.87], [3.226, 3.91, 11.345], [0.812, 5.133, 10.856], [0.556, 6.672, 5.641], [9.335, 0.177, 9.815], [5.264, 4.978, 12.972], [10.387, 0.167, 5.767], [2.803, 8.039, 6.146], [2.924, 4.26, 7.137], [8.64, 1.148, 11.128], [10.269, 0.291, 7.377], [5.556, 2.926, 20.325], [9.077, 1.515, 20.819], [6.584, 4.754, 21.904], [10.366, 6.74, 18.898], [2.31, 6.5, 22.881], [5.439, 6.481, 20.468], [4.244, 0.693, 18.879], [1.789, 6.781, 19.427], [4.624, 6.856, 17.794], [10.382, 2.078, 19.22], [8.258, 2.017, 12.595], [9.022, 8.366, 20.926], [9.995, 1.252, 22.658], [5.858, 5.313, 17.381], [9.321, 2.18, 17.653], [6.583, 1.254, 21.911], [8.781, 3.002, 23.005], [3.639, 8.252, 22.842], [7.472, 6.506, 21.286], [4.02, 3.074, 16.823], [10.351, 5.67, 14.729], [2.31, 9.998, 22.884], [4.6, 8.251, 21.016], [7.473, 3.003, 21.286], [2.36, 3.773, 17.86], [8.779, 6.496, 23.001], [0.53, 4.091, 19.019], [7.505, 10.249, 16.476], [3.589, 8.018, 19.212], [5.871, 8.358, 17.893], [9.996, 4.752, 22.646], [2.422, 9.622, 17.01], [8.111, 1.755, 16.173], [3.635, 1.25, 22.832], [0.558, 2.994, 21.942], [1.22, 8.646, 19.593], [7.473, 10.004, 21.289], [9.034, 4.748, 20.926], [2.971, 6.295, 21.023], [8.778, 9.998, 23.011], [0.557, 6.499, 21.945], [0.557, 9.998, 21.954], [6.582, 8.254, 21.912], [1.27, 4.747, 23.718], [4.548, 4.684, 21.065], [4.52, 1.238, 20.986], [8.903, 9.168, 15.457], [5.684, 3.534, 18.242], [10.188, 1.91, 13.545], [7.586, 3.668, 19.21], [9.995, 8.252, 22.654], [9.725, 8.789, 18.987], [3.637, 4.754, 22.83], [1.869, 1.901, 18.614], [9.22, 0.603, 14.867], [3.065, 10.098, 20.971], [6.412, 1.786, 17.482], [5.059, 2.083, 13.223], [6.121, 10.261, 18.127], [5.597, 9.946, 20.419], [1.269, 1.252, 23.728], [9.081, 5.14, 18.823], [7.862, 6.594, 19.362], [9.064, 4.934, 16.825], [3.978, 4.472, 19.067], [2.309, 2.999, 22.879], [1.268, 8.246, 23.726], [7.876, 9.983, 19.256], [2.323, 10.318, 18.864], [4.724, 10.396, 15.984], [9.548, 3.093, 15.075], [3.187, 2.944, 21.097], [9.896, 8.84, 12.003], [4.895, 1.895, 15.328], [9.891, 0.463, 12.033], [7.079, 0.419, 10.813], [1.331, 0.498, 10.458], [10.696, 10.619, 18.942], [6.752, 2.887, 15.137], [1.173, 4.066, 16.285], [6.752, 3.483, 12.975], [1.388, 7.084, 15.91], [2.518, 6.03, 17.75], [3.558, 8.138, 12.381], [1.514, 9.246, 12.096], [5.048, 1.237, 11.407], [9.828, 8.59, 17.005], [6.812, 5.466, 15.424]]}, "run_times": ["melt and quench of 2 cells with the learned potential PET-MAD, 64 runs (160 atoms): 1,886 to 6,805 s each on 4 vCPUs (AMD EPYC, Intel Xeon).", "r²SCAN relaxation, 128 runs (160 atoms): 115 to 591 s each on 16 vCPUs (AMD EPYC, Intel Xeon).", "HSE06 single point, 4 runs (160 atoms): 429 to 851 s each on 16 vCPUs (AMD EPYC, Intel Xeon)."]}